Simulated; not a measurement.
{"formula": "Rh2(SeO3)3", "space_group": "P6_3/m", "property": "dielectric response", "method": {"name": "r²SCAN perturbation theory, at 0 K", "program": "dft", "known_error": "In our tests against measurements, in r²SCAN, electronic permittivities over 5, in transition metals' compounds, were typically 16% too high (12 crystals), and static ones under 20 in those compounds were 13% off (10, mostly measured at room temperature)."}, "notes": ["The indices and the reflectance, at normal incidence, hold well below the gap and above the vibrations, and the polarisability is by Clausius and Mossotti's relation. A single permittivity is a mean over directions, and the single index and the reflectance follow from the mean electronic permittivity. The principal indices are listed lowest first, and the birefringence is their spread.", "Tensors have x along a and y in the plane of a and b, and a Born tensor is that of the atom at its site's listed position, with a row for each direction of the field. An element's sites are numbered in the structure's order.", "The listed frequencies are harmonic, at Γ and transverse, with each degenerate set given once. Stability away from Γ wasn't calculated.", "The remaining notes are on the crystal's structure and ground state.", "In our tests on compounds of Rh, Ir, Pd, Pt or Au with oxygen or a halogen, the gap in r²SCAN was typically 30 to 50% narrower than HSE06's, which may itself be too wide."], "caution": "Some of these results are doubtful; see the notes after them.", "structure": {"cell": {"a": 7.854, "c": 7.482}, "sites": [["Rh", "4f", "1/3", "2/3", 0.0632], ["Se", "6h", 0.3135, 0.0411, 0.25], ["O", "6h", 0.11, 0.5366, 0.25], ["O", "12i", 0.1823, 0.7701, 0.569]], "relaxed_in": "r²SCAN", "starting_structure": "a calculated one from the Open Quantum Materials Database"}, "values": {"static_permittivity": 8.32, "electronic_permittivity": 5.39, "ionic_permittivity": 2.93, "refractive_index": 2.32, "principal_refractive_indices": [2.184, 2.184, 2.575], "birefringence": 0.391, "reflectance_below_the_gap": 0.158, "electronic_polarisability_Å3_per_formula_unit": 28.3, "static_permittivity_tensor": [[7.62, 0, 0], [0, 7.62, 0], [0, 0, 9.72]], "electronic_permittivity_tensor": [[4.77, 0, 0], [0, 4.77, 0], [0, 0, 6.63]], "born_charges_e": [{"site": "Rh", "mean": 2.98, "tensor": [[2.52, -0.27, 0], [0.27, 2.52, 0], [0, 0, 3.89]]}, {"site": "Se", "mean": 3.06, "tensor": [[1.4, -0.54, 0], [-1.9, 3.83, 0], [0, 0, 3.94]]}, {"site": "O1", "mean": -1.78, "tensor": [[-1.12, -2.11, 0], [-0.87, -2.52, 0], [0, 0, -1.69]]}, {"site": "O2", "mean": -1.63, "tensor": [[-1.63, -0.22, 1.03], [-0.34, -0.85, 0.38], [1.49, 0.05, -2.42]]}], "infrared_active_frequencies_cm-1": [167, 198, 258, 262, 298, 355, 376, 491, 520, 547, 801, 851], "permittivity_that_each_adds": [0.19, 0.13, 0.09, 0.34, 0.19, 0.08, 0.07, 0.31, 0.05, 0.94, 0.42, 0.1], "other_optical_frequencies_cm-1": [91, 91, 111, 112, 116, 144, 150, 157, 159, 160, 180, 189, 209, 222, 227, 245, 246, 281, 309, 328, 335, 378, 388, 395, 401, 410, 411, 474, 480, 486, 493, 496, 511, 552, 581, 634, 791, 797, 813, 848, 858, 869], "highest_polar_longitudinal_frequency_cm-1": 879}, "ground_state": {"method": "r²SCAN", "program": "dft", "energy_above_hull_meV_per_atom": 13, "magnetic_order": "none"}, "notes_on_the_results": {"notes": ["The k-mesh may be coarse for the vibrations. It wasn't refined further, since a small error in their forces would change the static permittivity by under 4%.", "Of the 2.93 that the ions add to the mean permittivity, 0.94 comes from the vibration at 547 cm⁻¹ (kinetic energy 89% O and 10% Se), 0.42 from that at 801 cm⁻¹ (85% O and 15% Se) and 0.34 from that at 262 cm⁻¹ (47% O, 28% Se and 25% Rh). The lowest vibration that adds 0.1 or more is at 167 cm⁻¹ (76% Se and 22% O), and adds 0.19. The polar vibrations' mean frequency, weighted by what each adds and taken over inverse squares, is 341 cm⁻¹.", "The lowest optical vibration's kinetic energy is 41% Se, 37% Rh and 22% O, and the highest one's 90% O.", "The structure's symmetry forbids piezoelectricity."]}, "run_times": {"this_property": ["r²SCAN DFPT Γ-point phonons, permittivity and Born charges with their ground state (28 atoms, 4×4×4 k-mesh, further k-points of its own for the field's response): 2.3 min on 16 vCPUs (Intel Xeon)."]}}